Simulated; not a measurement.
{"formula": "Mg7(HPO4)4(PO4)2", "space_group": "P-1", "property": "electric field gradients and quadrupole couplings", "method": {"name": "r²SCAN", "program": "dft", "known_error": "In our tests on 74 crystals, 83 quadrupole couplings of various elements lay typically 10% from the measured ones, and within 25% four times in five, though small ones can be far off."}, "notes": ["The gradients are for atoms at rest. Vzz is the tensor's principal value of largest size. A coupling is the size of eQVzz/h, for the isotope's tabulated quadrupole moment Q (Stone, IAEA, INDC(NDS)-0833, 2021). A site's number counts its element's sites in the structure's order.", "Our tests had no ²H. Where water or a CH₃, NH₃ or NH₄ group turns, a measured coupling is an average, and can be far smaller.", "The remaining notes are on the crystal's structure and ground state.", "The gap in r²SCAN is typically 20 to 30% too narrow, by our tests."], "caution": "Some of these results are doubtful; see the notes after them.", "structure": {"cell": {"a": 6.425, "b": 7.84, "c": 9.431, "alpha": 104.58, "beta": 108.54, "gamma": 101.08}, "sites": [["Mg", "1a", 0, 0, 0], ["Mg", "2i", 0.0534, 0.7108, 0.5142], ["Mg", "2i", 0.2762, 0.8088, 0.2848], ["Mg", "2i", 0.3839, 0.4574, 0.1097], ["H", "2i", 0.1775, 0.875, 0.8064], ["H", "2i", 0.3657, 0.4192, 0.5621], ["P", "2i", 0.0891, 0.5815, 0.8281], ["P", "2i", 0.2276, 0.1465, 0.777], ["P", "2i", 0.4104, 0.2328, 0.372], ["O", "2i", 0.0193, 0.1762, 0.6622], ["O", "2i", 0.059, 0.5456, 0.6536], ["O", "2i", 0.1094, 0.7866, 0.9048], ["O", "2i", 0.1236, 0.5398, 0.1641], ["O", "2i", 0.2006, 0.9321, 0.7211], ["O", "2i", 0.2211, 0.1879, 0.9438], ["O", "2i", 0.2621, 0.05, 0.2408], ["O", "2i", 0.2672, 0.2976, 0.4753], ["O", "2i", 0.3073, 0.5382, 0.9144], ["O", "2i", 0.379, 0.7886, 0.5079], ["O", "2i", 0.4525, 0.2431, 0.7705], ["O", "2i", 0.4744, 0.385, 0.3078]], "relaxed_in": "r²SCAN", "starting_structure": "a measured one from the Crystallography Open Database"}, "values": {"sites": {"Mg1": {"Vzz_1e21_V_per_m2": 1.49, "asymmetry": 0.65, "Vzz_axis": "towards a neighbouring O", "isotope": "25Mg", "quadrupole_coupling_size_MHz": 7.16, "highest_NQR_line_MHz": 2.01}, "Mg2": {"Vzz_1e21_V_per_m2": 0.95, "asymmetry": 0.26, "Vzz_axis": "at 68° to its shortest bond (to O)", "isotope": "25Mg", "quadrupole_coupling_size_MHz": 4.59, "highest_NQR_line_MHz": 1.36}, "Mg3": {"Vzz_1e21_V_per_m2": 1.65, "asymmetry": 0.56, "Vzz_axis": "at 59° to its shortest bond (to O)", "isotope": "25Mg", "quadrupole_coupling_size_MHz": 7.92, "highest_NQR_line_MHz": 2.25}, "Mg4": {"Vzz_1e21_V_per_m2": 1.16, "asymmetry": 0.41, "Vzz_axis": "at 88° to its shortest bond (to O)", "isotope": "25Mg", "quadrupole_coupling_size_MHz": 5.57, "highest_NQR_line_MHz": 1.62}, "H1": {"Vzz_1e21_V_per_m2": 1.49, "asymmetry": 0.36, "isotope": "2H", "quadrupole_coupling_size_MHz": 0.103, "highest_NQR_line_MHz": 0.086}, "H2": {"Vzz_1e21_V_per_m2": 2.33, "asymmetry": 0.18, "isotope": "2H", "quadrupole_coupling_size_MHz": 0.161, "highest_NQR_line_MHz": 0.128}, "P1": {"Vzz_1e21_V_per_m2": -0.96, "asymmetry": 0.83}, "P2": {"Vzz_1e21_V_per_m2": 3.65, "asymmetry": 0.2}, "P3": {"Vzz_1e21_V_per_m2": 3.72, "asymmetry": 0.2}, "O1": {"Vzz_1e21_V_per_m2": 9.39, "asymmetry": 0.22, "isotope": "17O", "quadrupole_coupling_size_MHz": 5.81, "highest_NQR_line_MHz": 1.73}, "O2": {"Vzz_1e21_V_per_m2": 9.26, "asymmetry": 0.44, "isotope": "17O", "quadrupole_coupling_size_MHz": 5.73, "highest_NQR_line_MHz": 1.66}, "O3": {"Vzz_1e21_V_per_m2": 9.01, "asymmetry": 0.51, "isotope": "17O", "quadrupole_coupling_size_MHz": 5.58, "highest_NQR_line_MHz": 1.6}, "O4": {"Vzz_1e21_V_per_m2": 9.33, "asymmetry": 0.39, "isotope": "17O", "quadrupole_coupling_size_MHz": 5.78, "highest_NQR_line_MHz": 1.69}, "O5": {"Vzz_1e21_V_per_m2": 10.2, "asymmetry": 0.99, "isotope": "17O", "quadrupole_coupling_size_MHz": 6.31, "highest_NQR_line_MHz": 1.67}, "O6": {"Vzz_1e21_V_per_m2": 9.37, "asymmetry": 0.39, "isotope": "17O", "quadrupole_coupling_size_MHz": 5.8, "highest_NQR_line_MHz": 1.69}, "O7": {"Vzz_1e21_V_per_m2": 9.05, "asymmetry": 0.39, "isotope": "17O", "quadrupole_coupling_size_MHz": 5.6, "highest_NQR_line_MHz": 1.63}, "O8": {"Vzz_1e21_V_per_m2": -12.6, "asymmetry": 0.83, "isotope": "17O", "quadrupole_coupling_size_MHz": 7.8, "highest_NQR_line_MHz": 2.12}, "O9": {"Vzz_1e21_V_per_m2": 9.53, "asymmetry": 0.27, "isotope": "17O", "quadrupole_coupling_size_MHz": 5.9, "highest_NQR_line_MHz": 1.75}, "O10": {"Vzz_1e21_V_per_m2": 9.01, "asymmetry": 0.33, "isotope": "17O", "quadrupole_coupling_size_MHz": 5.58, "highest_NQR_line_MHz": 1.64}, "O11": {"Vzz_1e21_V_per_m2": 9.65, "asymmetry": 0.35, "isotope": "17O", "quadrupole_coupling_size_MHz": 5.98, "highest_NQR_line_MHz": 1.75}, "O12": {"Vzz_1e21_V_per_m2": 8.97, "asymmetry": 0.43, "isotope": "17O", "quadrupole_coupling_size_MHz": 5.55, "highest_NQR_line_MHz": 1.61}}}, "ground_state": {"method": "r²SCAN", "program": "dft", "energy_above_hull_meV_per_atom": 0, "magnetic_order": "none"}, "notes_on_the_results": {"notes": ["Where the asymmetry is near 1, Vzz's sign and axis say little."]}, "run_times": {"this_property": ["r²SCAN single point with electric field gradients (41 atoms, 96 k-points): 16 s on 16 vCPUs (AMD EPYC)."]}}